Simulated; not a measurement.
{"formula": "Ba2Mg4Sn3Ge", "space_group": "P-4m2", "property": "Mössbauer parameters", "of": {"nucleus": "119Sn"}, "method": {"name": "r²SCAN", "program": "dft", "known_error": "In our tests its isomer shifts missed 27 measured ones by 0.12 mm/s on average, and its splittings were typically a quarter off, and too large for tin(II)."}, "notes": ["The parameters are for atoms at rest. Velocities are for the γ ray of 23.87 keV. The splitting has the sign of eQVzz, for the excited level's tabulated quadrupole moment Q of −132 mb (Stone, IAEA, INDC(NDS)-0833, 2021). A site's number counts its element's sites in the structure's order.", "The isomer shift is against CaSnO₃ or SnO₂, from the density at the nucleus by a straight line that is fitted to the measured shifts of 27 sites. How well it ranks similar crystals hasn't been tested.", "Spin–orbit coupling is left out, which can move the gradients at and beside Sn. In our tests it moved some heavy elements' by next to nothing, and Bi's in Bi₂Se₃ by over half."], "structure": {"cell": {"a": 4.846, "c": 12.049}, "sites": [["Ba", "2g", 0, 0.5, 0.2581], ["Mg", "1a", 0, 0, 0], ["Mg", "1b", 0.5, 0.5, 0], ["Mg", "2g", 0, 0.5, 0.6263], ["Sn", "1c", 0.5, 0.5, 0.5], ["Sn", "2g", 0, 0.5, 0.8614], ["Ge", "1d", 0, 0, 0.5]], "relaxed_in": "r²SCAN", "starting_structure": "a calculated one from the Alexandria database"}, "values": {"sites": {"Sn1": {"isomer_shift_mm_per_s": 2.19, "quadrupole_splitting_mm_per_s": 2.18, "Vzz_1e21_V_per_m2": -26.3, "asymmetry": 0, "Vzz_axis": "along c"}, "Sn2": {"isomer_shift_mm_per_s": 1.81, "quadrupole_splitting_mm_per_s": 0.1}}, "mean_isomer_shift_mm_per_s": 1.94}, "ground_state": {"method": "r²SCAN", "program": "dft", "energy_above_hull_meV_per_atom": 33, "magnetic_order": "none"}, "notes_on_the_results": {"notes": ["At Sn2, a coarser mesh of k-points changes the quadrupole splitting by 0.03 mm/s.", "So its gradient, in 10²¹ V/m², isn't given as a value: Vzz = −1.25 along c (towards a neighbouring Mg) and η = 0.15.", "By Löwdin's projections, Sn1's valence shell holds 1.61 s and 3.30 p electrons, of which the p orbital along the axis of Vzz holds 1.36 electrons, and the two across it 0.97 each on average; Sn2's valence shell holds 1.56 s and 3.99 p electrons, of which the p orbital along the axis of Vzz holds 1.38 electrons, and the two across it 1.31 each on average. These counts move charge from anions to cations, so they compare only between sites with like neighbours, and to about 0.03 electron. In our tests such counts followed large changes of a gradient, but not always those of about 10%. In a few test crystals an s electron was worth about +3.6 mm/s of shift, and a p electron −0.4."]}, "run_times": {"this_property": ["r²SCAN single point with electric field gradients, 2 runs (10 atoms): 16 s (726 k-points) and 21 s (1,440 k-points) on 16 vCPUs (AMD EPYC).", "r²SCAN single point (10 atoms, 300 k-points): 37 s on 4 vCPUs (AMD EPYC).", "Together these used 12 vCPU-minutes."]}}